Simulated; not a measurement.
{"material": "amorphous Al₃₆Si₃₀Hf₂₇Ti₇ oxide", "family": "amorphous high-κ oxides", "design": {"base": "Al", "second": "Hf", "second_percent": 27, "third": "Ti", "third_percent": 7, "fourth": "Si", "fourth_percent": 30, "nitrogen": 0}, "nominal_atomic_percent": {"Al": 12.77, "Hf": 9.57, "O": 64.54, "Si": 10.64, "Ti": 2.48}, "method": "One cell of this glass, which learned potentials quenched from the melt and DFT then relaxed. One cell's values scatter about the glass's. Springs kept the hot anions from pairing. So fast a quench leaves more disorder than a real glass has, and the composition may really crystallise or unmix. VASP then calculated the cells in r²SCAN+rVV10 at one k-point, without spin. A cell counts as relaxed if no force is over 0.15 eV/Å. A learned potential proposes how the ions follow a strain or a field, and directions in which it slides are pinned. That can leave one cell's modulus a fifth too high. The moduli are Voigt's averages, an upper bound. Neighbours are counted within 1.32 times the cation's usual distance to its three nearest anions, and their means are over the cations. The mean bond length averages each kind of bond's median. The formation energy is from the elements' crystals and molecules, whose runs had their own cutoff and k-meshes, with no correction. The electrons' responses are plain r²SCAN's. The spectrum is of independent electrons on a finer mesh, with the empty bands raised by HSE06's shift. Tauc's line is fitted where α is 30,000 to 200,000 per cm, and no gap is given where it ends well below the cells' lowest transitions. The index is at 633 nm, from ε∞ in a finite field, with that spectrum's dispersion.", "check_against_measurements": {"summary": "Against measurements on dense films and bulk glasses of oxides and oxynitrides, this method's mean error, and its root-mean-square error in a change, were: density 1% low and 5% (45 cases); Young's modulus 18% low and 21% (29 cases); index 1% high and 3% (34 cases); dielectric constant κ 3% low and 37% (76 cases); Tauc gap 13% low and 23% (31 cases, and 1 with no value). Over amorphous materials of all sorts, they were 1% high and 2% for 50 bond lengths, and 1% high and 13% for 53 coordination numbers. No formation energy or thermal conductivity was compared.", "properties": {"density": {"bar": "met", "least_change_taken_as_resolved": "12%"}, "Young's modulus": {"bar": "missed, with an error in a change of 21% (23% among films), against a bar of 11% and 64% for predicting no change", "least_change_taken_as_resolved": "26%"}, "refractive index": {"bar": "missed, with an error in a change of 4.1% among films, against a bar of 3.5% and 19% for predicting no change", "least_change_taken_as_resolved": "7%"}, "dielectric constant κ": {"bar": "missed, with an error in a change of 37% (45% among films), against a bar of 15% and 90% for predicting no change", "least_change_taken_as_resolved": "57%"}, "Tauc gap": {"bar": "missed, with an error in a change of 23%, against a bar of 9% and 39% for predicting no change", "least_change_taken_as_resolved": "26%"}, "mean bond length": {"bar": "missed, with an error in a change of 2.7% among films, against a bar of 2% and 22% for predicting no change", "least_change_taken_as_resolved": "4%"}, "mean coordination number": {"bar": "missed, with an error in a change of 13% (15% among films), against a bar of 10% and 69% for predicting no change", "least_change_taken_as_resolved": "17%"}}}, "atoms_in_the_cell": {"Al": 12, "Hf": 9, "O": 62, "Si": 10, "Ti": 3}, "density_g_per_cm3": 4.511, "youngs_modulus_gpa": 95.119, "mean_coordination": 4.735, "mean_bond_length_angstrom": 1.861, "formation_energy_ev_per_atom": -3.242, "static_dielectric_constant": 8.847, "refractive_index": 1.759, "tauc_gap_ev": 4.418, "bulk_modulus_gpa": 74.75, "shear_modulus_gpa": 36.928, "electronic_dielectric_constant": 3.027, "hse06_gap_between_levels_at_gamma_ev": 4.656, "failures": [], "structure_from_the_learned_potential": {"cubic_cell_side_angstrom": 10.753, "positions_angstrom": {"Al": [[6.479, 1.687, 0.302], [3.85, 0.492, 1.727], [7.495, 4.314, 9.878], [9.466, 1.119, 1.021], [0.907, 0.418, 2.836], [2.516, 8.706, 1.203], [9.029, 8.603, 6.96], [3.366, 7.228, 3.812], [9.324, 6.183, 10.228], [2.243, 2.877, 3.174], [6.395, 8.679, 6.63], [7.538, 0.049, 8.624]], "Hf": [[3.276, 9.515, 6.44], [4.669, 3.808, 1.224], [2.343, 5.786, 0.539], [9.823, 8.947, 1.752], [4.846, 9.789, 9.499], [0.811, 8.312, 4.989], [10.178, 3.281, 4.561], [1.686, 1.963, 8.545], [3.706, 4.632, 8.423]], "O": [[6.188, 3.347, 10.459], [3.773, 9.862, 0.595], [7.421, 6.26, 3.986], [1.751, 0.416, 6.86], [7.493, 6.134, 9.893], [5.856, 2.361, 6.91], [4.243, 0.632, 5.771], [8.517, 1.39, 8.288], [9.843, 7.2, 6.221], [3.298, 8.897, 8.495], [9.713, 7.496, 0.492], [5.476, 5.607, 8.378], [1.915, 6.482, 4.578], [0.569, 0.439, 9.246], [10.314, 9.679, 6.263], [0.497, 5.082, 0.733], [1.051, 5.69, 6.882], [10.525, 2.472, 0.732], [9.572, 10.283, 0.057], [2.804, 8.776, 4.52], [1.155, 9.465, 1.975], [2.056, 7.742, 10.604], [6.201, 1.699, 4.411], [4.181, 5.226, 10.717], [7.958, 8.73, 2.593], [8.114, 3.956, 8.318], [0.677, 2.104, 3.515], [9.941, 0.205, 2.433], [2.316, 1.207, 2.054], [2.965, 7.226, 2.083], [6.266, 10.034, 7.725], [1.73, 8.225, 6.787], [8.911, 4.55, 0.221], [3.776, 2.464, 3.911], [7.903, 1.718, 1.158], [9.751, 4.068, 2.775], [9.924, 6.08, 8.597], [2.798, 4.142, 1.986], [0.949, 10.426, 4.498], [7.811, 8.88, 5.592], [2.317, 5.929, 9.091], [8.226, 2.722, 5.604], [6.459, 0.261, 10.029], [2.752, 3.229, 9.661], [6.119, 4.291, 5.102], [10.116, 7.92, 3.603], [4.815, 8.406, 6.143], [4.813, 6.394, 4.073], [7.307, 7.497, 7.617], [0.144, 3.029, 8.156], [3.279, 2.754, 7.273], [3.414, 5.173, 6.477], [4.553, 10.717, 3.224], [5.676, 8.029, 9.605], [10.372, 1.67, 5.913], [4.888, 1.734, 1.082], [9.707, 4.547, 6.173], [1.456, 3.998, 4.778], [5.897, 4.598, 2.486], [8.892, 9.611, 8.469], [0.299, 8.602, 9.008], [4.086, 0.617, 8.337]], "Si": [[10.137, 3.963, 1.186], [0.419, 0.295, 5.932], [4.418, 1.633, 7.112], [6.633, 2.823, 5.501], [2.037, 5.242, 5.675], [10.214, 5.802, 7.052], [6.031, 5.384, 3.903], [6.435, 6.811, 8.848], [10.295, 9.978, 9.363], [4.687, 1.186, 4.231]], "Ti": [[8.267, 7.832, 4.044], [1.861, 7.716, 8.682], [9.172, 2.832, 7.457]]}}, "structure_relaxed_by_dft": {"cubic_cell_side_angstrom": 10.72, "positions_angstrom": {"Al": [[6.458, 1.689, 0.29], [3.856, 0.461, 1.76], [7.437, 4.331, 9.837], [9.45, 1.134, 1.015], [0.904, 0.391, 2.85], [2.466, 8.661, 1.194], [8.999, 8.534, 6.958], [3.282, 7.134, 3.743], [9.436, 6.078, 10.278], [2.22, 2.862, 3.174], [6.374, 8.678, 6.615], [7.495, 0.045, 8.607]], "Hf": [[3.267, 9.458, 6.29], [4.585, 3.764, 1.145], [2.309, 5.764, 0.453], [9.749, 8.941, 1.745], [4.805, 9.782, 9.502], [0.747, 8.253, 4.958], [10.159, 3.252, 4.566], [1.723, 1.967, 8.587], [3.757, 4.652, 8.375]], "O": [[6.118, 3.326, 10.363], [3.742, 9.807, 0.624], [7.322, 6.27, 3.86], [1.777, 0.4, 6.879], [7.545, 6.14, 9.879], [5.825, 2.414, 6.926], [4.229, 0.656, 5.817], [8.492, 1.381, 8.297], [9.881, 7.156, 6.251], [3.314, 8.943, 8.383], [9.695, 7.493, 0.495], [5.531, 5.608, 8.369], [1.845, 6.423, 4.558], [0.594, 0.432, 9.249], [10.282, 9.628, 6.259], [0.372, 5.135, 0.579], [1.102, 5.585, 6.884], [10.547, 2.463, 0.723], [9.536, 10.267, 0.054], [2.765, 8.695, 4.424], [1.119, 9.405, 2.004], [2.047, 7.746, 10.521], [6.198, 1.691, 4.443], [4.183, 5.277, 10.684], [7.849, 8.789, 2.524], [8.084, 3.952, 8.286], [0.67, 2.065, 3.526], [9.9, 0.221, 2.435], [2.317, 1.172, 2.073], [2.868, 7.142, 2.026], [6.196, 10.037, 7.698], [1.741, 8.164, 6.719], [8.814, 4.474, 0.259], [3.763, 2.463, 3.913], [7.9, 1.771, 1.121], [9.786, 4.075, 2.768], [9.961, 6.006, 8.615], [2.714, 4.109, 1.927], [0.975, 10.372, 4.519], [7.79, 8.859, 5.571], [2.37, 5.958, 9.007], [8.221, 2.707, 5.623], [6.451, 0.233, 10.029], [2.786, 3.298, 9.693], [6.141, 4.295, 5.074], [9.972, 7.914, 3.605], [4.826, 8.37, 6.049], [4.714, 6.288, 3.999], [7.328, 7.516, 7.601], [0.169, 3.01, 8.177], [3.239, 2.785, 7.267], [3.472, 5.181, 6.425], [4.546, 10.675, 3.276], [5.675, 8.031, 9.576], [10.361, 1.653, 5.925], [4.879, 1.693, 1.087], [9.714, 4.516, 6.168], [1.497, 3.936, 4.763], [5.829, 4.488, 2.446], [8.85, 9.588, 8.44], [0.292, 8.583, 8.921], [4.092, 0.759, 8.471]], "Si": [[10.088, 3.939, 1.168], [0.438, 0.276, 5.958], [4.4, 1.662, 7.158], [6.629, 2.832, 5.519], [2.068, 5.19, 5.653], [10.24, 5.752, 7.069], [5.974, 5.329, 3.832], [6.483, 6.823, 8.854], [10.257, 9.951, 9.325], [4.678, 1.198, 4.265]], "Ti": [[8.123, 7.869, 3.969], [1.885, 7.741, 8.603], [9.163, 2.82, 7.468]]}}, "run_times": ["melt and quench on the learned potential PET-MAD-S 1.6 (with VASP's single points, to correct its pressure), 6 runs (96 to 104 atoms): 5,590 to 8,559 s each on 4 vCPUs (AMD EPYC).", "r²SCAN+rVV10 relaxation in VASP, 6 runs (96 to 104 atoms): 291 to 3,732 s each on 16 vCPUs (AMD EPYC).", "r²SCAN response to a field in VASP, 4 runs (96 to 104 atoms): 1,230 to 1,685 s each on 16 vCPUs (AMD EPYC).", "r²SCAN+rVV10 force constants in VASP, 4 runs (96 to 104 atoms): 607 to 971 s each on 16 vCPUs (AMD EPYC).", "r²SCAN+rVV10 elastic constants in VASP, 6 runs (96 to 104 atoms): 854 to 1,587 s each on 16 vCPUs (AMD EPYC).", "HSE06 levels in VASP, 4 runs (96 to 104 atoms): 132 to 230 s each on 16 vCPUs (AMD EPYC, Intel Xeon).", "r²SCAN optical spectrum in VASP, 4 runs (96 to 104 atoms): 463 to 575 s each on 16 vCPUs (AMD EPYC, Intel Xeon).", "r²SCAN response to a field in VASP (again, by damped steps, as the Born charges had missed their sum rule) (99 atoms): 1,683 s on 16 vCPUs (AMD EPYC)."]}